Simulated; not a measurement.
{"material": "amorphous SiO₂/largely crystalline HfO₂ with an oxide layer of 50% Lu and 50% Y", "family": "dipole layers between amorphous silica and largely crystalline hafnia", "design": {"dopant": "Lu", "codopant": "Y", "share": 50}, "added_cations_1e14_per_cm2": {"Lu": 3.63, "Y": 3.63}, "method": "Learned potentials made this structure. NEP89 quenched the two films, and PET-MAD relaxed them, and then, with every mass set to 25 u, melted the middle of the stack at 5000 K, held it at 3200 K for 4.5 ps, cooled it to 1400 K in 9 ps and then to 100 K, and relaxed it. r²SCAN at 500 eV (PAW, Γ point, dipole correction) then relaxed it for up to 12 steps, towards 0.12 eV/Å. Atoms tagged 0 stayed where the potentials put them, and those tagged 2 moved as one body. The undoped stacks' and crystalline oxides' values were calculated beforehand in the DFT code, with the same PAW files. A threshold shift is the vacuum step of a blank, which is the same stack with a layer of HfO₂, less this stack's.", "check_against_measurements": "This method missed its check: for six elements, differences between mean shifts were 0.32 V off, where 0.25 was allowed and predicting no change gives 0.44. That supports a large change's direction, and not its size. The other quantities are unchecked. No measured shift was compared for Lu. Measured with Y alone, in other stacks: −0.14 V for 0.1 nm of its oxide, and −0.22 V for 0.7 nm (Zheng et al., IEEE Transactions on Electron Devices, 2022).", "limits": "There is no silicon channel, gate metal or fixed charge, and the layer was put at the interface by hand. The potentials have no explicit long-range electrostatics. PET-MAD's energies favour large dipoles more than r²SCAN's do, so it probably exaggerates differences between layers. The slab's free faces can set its gap. The melt's height is fixed by an assumed volume for each oxide, which the added thickness mostly repeats.", "note": "This is one small glass. Its step scatters from glass to glass by 0.6 to 1.2 V, depending on the layer, so only the mean of many is a prediction. A state's shares are as the DFT code divides it among the atoms, and another division would give other shares.", "zero_of_the_shifts": "The blank only adds HfO₂ to HfO₂, which should shift nothing, yet its vacuum step lies 0.26 ± 0.05 V from that of the stack with no layer, for an unknown cause. So the zero of these shifts is unsure by about that much, and those from the blank were mostly more negative than the measured ones.", "threshold_shift_of_all_cells_V": {"mean": -0.373, "standard_error": 0.077, "cells": 128, "mean_from_the_stack_with_no_layer": -0.108}, "r2SCAN": {"vacuum_step_hafnia_less_silica_eV": -0.464, "slab_gap_eV": 3.999, "highest_filled_state_shares": {"O": 0.92, "Si": 0.0, "Hf": 0.04, "Y": 0.0, "Lu": 0.04}, "lowest_empty_state_shares": {"O": 0.4, "Si": 0.0, "Hf": 0.6, "Y": 0.0, "Lu": 0.0}, "threshold_shift_V": -1.48, "largest_force_left_eV_per_angstrom": 0.275, "dopants": {"Lu": {"effective_coordination_number": 4.67, "oxygen_bond_angstrom": 2.177, "share_of_its_oxygens_on_Si": 0.44, "share_of_its_oxygens_on_Hf": 0.5}, "Y": {"effective_coordination_number": 5.16, "oxygen_bond_angstrom": 2.251, "share_of_its_oxygens_on_Si": 0.65, "share_of_its_oxygens_on_Hf": 0.35}}, "Si_O_Si_bridges": 41, "oxygens_on_one_Si": 14, "O_O_bonds": 0}, "structure_from_the_learned_potentials": {"cell_angstrom": [10.5, 10.5, 29.0], "elements": "O O O O O Si Si O Si Si Si Si O O O O O O Si O O O Si O Si Si O Si Si O O O O O O Si O O O O Si O O O O Si Si Si O O O Si Si Si O O O O O O O Si O O O Si O O Si Si O O Hf Hf O Hf Hf O Hf O O O O O Hf O O O O Hf O O Hf Hf Hf Hf Hf O Hf O O Hf Hf O O O O O O O O Hf O O Hf O Hf O O O O O Hf O O Hf O O O O O Hf O O O O Hf O Hf O O O Hf O Y Y O Lu O O Y O O Lu O Y O Lu O O O Lu O O", "tags": "11100010101011010011110001001100010111001110101101010011110111000111000021212112221112111112212111112221211122222222222121111112212221112112122211111111111111111111", "positions_angstrom": [[9.262, 9.804, 10.471], [8.816, 8.002, 15.035], [9.351, 6.412, 10.325], [3.056, 2.138, 5.182], [9.836, 2.84, 7.474], [6.588, 8.017, 8.431], [0.094, 6.86, 9.361], [6.633, 6.939, 7.227], [3.195, 9.783, 9.96], [5.746, 5.693, 6.739], [6.012, 3.101, 12.772], [9.728, 3.36, 5.92], [10.326, 8.279, 8.617], [5.364, 1.672, 12.181], [7.892, 8.933, 8.276], [1.94, 10.441, 10.724], [4.562, 0.267, 6.349], [6.863, 2.815, 7.414], [9.384, 6.508, 11.954], [0.902, 2.138, 12.136], [7.606, 3.063, 12.626], [6.454, 7.608, 9.971], [1.737, 2.535, 6.015], [1.404, 1.349, 7.091], [3.181, 6.99, 6.594], [2.976, 6.933, 9.798], [0.522, 5.616, 8.423], [4.098, 9.515, 7.215], [10.033, 8.497, 16.03], [9.997, 10.126, 16.117], [2.936, 9.624, 8.367], [5.341, 8.984, 8.104], [10.031, 4.957, 6.045], [10.128, 10.499, 13.014], [1.696, 6.51, 6.193], [1.596, 1.572, 10.82], [10.144, 7.941, 12.254], [3.255, 5.172, 13.081], [3.284, 7.019, 8.229], [5.412, 4.876, 8.1], [7.767, 7.934, 13.827], [0.599, 1.812, 9.553], [5.147, 6.585, 12.291], [1.871, 3.975, 6.784], [4.565, 0.082, 10.407], [6.883, 3.196, 5.82], [4.284, 5.308, 11.83], [4.642, 1.73, 10.736], [3.531, 8.483, 6.093], [3.097, 2.23, 10.642], [0.426, 2.668, 5.059], [2.504, 8.632, 14.784], [5.512, 3.273, 8.214], [0.095, 1.511, 8.047], [1.432, 7.075, 10.254], [6.223, 7.975, 14.174], [3.555, 5.585, 10.413], [10.256, 5.282, 12.556], [6.562, 4.777, 5.69], [7.892, 9.137, 12.644], [10.196, 7.611, 17.402], [9.253, 9.503, 8.85], [9.449, 0.382, 7.949], [4.343, 6.039, 6.014], [8.344, 2.953, 5.212], [9.447, 9.45, 12.066], [5.529, 2.507, 9.631], [3.63, 8.286, 10.496], [0.892, 5.282, 6.885], [4.426, 1.811, 5.972], [4.299, 2.592, 7.396], [5.72, 2.302, 5.124], [7.378, 1.804, 23.511], [0.522, 3.096, 19.635], [2.125, 0.661, 23.93], [8.991, 5.59, 18.408], [3.877, 1.811, 23.51], [5.784, 9.48, 20.21], [9.296, 0.476, 18.343], [2.122, 5.914, 23.938], [0.375, 3.064, 21.932], [9.125, 8.354, 23.879], [4.909, 7.13, 19.46], [0.931, 8.024, 15.224], [4.056, 2.55, 19.79], [5.63, 0.66, 23.933], [10.167, 2.714, 14.713], [3.494, 5.434, 18.086], [7.693, 1.775, 18.017], [7.683, 2.815, 19.809], [7.515, 9.705, 18.12], [0.372, 5.59, 22.123], [3.873, 7.064, 23.508], [0.354, 8.452, 19.77], [9.126, 9.722, 22.401], [3.389, 5.876, 19.979], [7.445, 8.315, 19.646], [5.14, 4.489, 20.21], [5.667, 5.362, 18.204], [7.22, 6.801, 18.267], [9.123, 5.912, 23.941], [0.374, 1.807, 23.511], [5.626, 9.725, 22.405], [5.945, 1.77, 19.986], [5.625, 5.916, 23.937], [2.108, 9.537, 20.4], [3.362, 7.405, 15.479], [4.078, 0.443, 18.855], [7.378, 0.339, 22.113], [5.624, 3.103, 23.885], [9.126, 3.099, 23.893], [2.124, 9.728, 22.402], [2.122, 8.356, 23.874], [0.374, 8.316, 21.921], [7.376, 7.061, 23.51], [0.374, 0.342, 22.115], [9.125, 4.471, 22.418], [7.384, 3.062, 21.932], [5.621, 8.357, 23.88], [1.86, 7.065, 19.549], [3.876, 8.316, 21.922], [5.385, 3.545, 14.174], [0.316, 3.739, 16.388], [2.236, 4.247, 20.379], [9.252, 7.121, 19.814], [6.013, 0.671, 18.085], [4.732, 3.115, 18.034], [7.38, 8.311, 21.923], [3.874, 5.589, 22.125], [1.48, 5.202, 15.564], [3.878, 0.342, 22.117], [5.625, 4.477, 22.415], [2.127, 3.102, 23.885], [5.256, 1.018, 16.352], [2.154, 1.951, 19.316], [9.4, 1.73, 19.968], [0.373, 7.063, 23.507], [9.218, 4.307, 20.219], [3.843, 8.979, 19.567], [9.124, 0.656, 23.931], [9.072, 9.609, 20.179], [7.377, 5.588, 22.124], [2.122, 4.475, 22.414], [3.877, 3.064, 21.928], [1.97, 6.732, 17.21], [1.496, 6.261, 13.669], [2.979, 8.804, 17.8], [2.268, 0.478, 17.587], [5.439, 5.116, 16.292], [5.31, 4.099, 11.649], [4.958, 6.171, 14.566], [2.187, 2.207, 16.035], [0.535, 4.684, 18.311], [9.651, 3.19, 12.803], [8.027, 6.603, 12.847], [5.68, 8.505, 11.697], [9.224, 4.88, 16.54], [0.723, 0.858, 14.652], [2.572, 8.244, 13.237], [7.363, 4.322, 18.55], [2.445, 10.148, 15.27], [4.352, 2.856, 15.969], [0.537, 9.986, 18.478], [0.006, 2.113, 17.72]]}, "structure_after_r2SCAN": {"cell_angstrom": [10.5, 10.5, 29.0], "elements": "O O O O O Si Si O Si Si Si Si O O O O O O Si O O O Si O Si Si O Si Si O O O O O O Si O O O O Si O O O O Si Si Si O O O Si Si Si O O O O O O O Si O O O Si O O Si Si O O Hf Hf O Hf Hf O Hf O O O O O Hf O O O O Hf O O Hf Hf Hf Hf Hf O Hf O O Hf Hf O O O O O O O O Hf O O Hf O Hf O O O O O Hf O O Hf O O O O O Hf O O O O Hf O Hf O O O Hf O Y Y O Lu O O Y O O Lu O Y O Lu O O O Lu O O", "tags": "11100010101011010011110001001100010111001110101101010011110111000111000021212112221112111112212111112221211122222222222121111112212221112112122211111111111111111111", "positions_angstrom": [[9.358, 9.834, 10.382], [8.89, 8.322, 14.939], [9.349, 6.541, 10.288], [3.056, 2.138, 5.182], [9.836, 2.84, 7.474], [6.588, 8.017, 8.431], [0.122, 6.896, 9.329], [6.633, 6.939, 7.227], [3.21, 9.794, 9.951], [5.746, 5.693, 6.739], [6.064, 2.993, 12.773], [9.728, 3.36, 5.92], [10.365, 8.28, 8.52], [5.444, 1.588, 12.104], [7.892, 8.933, 8.276], [1.974, 10.471, 10.735], [4.562, 0.267, 6.349], [6.863, 2.815, 7.414], [9.422, 6.653, 11.915], [1.04, 2.256, 12.126], [7.641, 3.063, 12.502], [6.452, 7.613, 9.963], [1.737, 2.535, 6.015], [1.404, 1.349, 7.091], [3.181, 6.99, 6.594], [3.013, 6.929, 9.812], [0.522, 5.616, 8.423], [4.098, 9.515, 7.215], [10.175, 8.851, 15.828], [10.266, 10.452, 15.819], [2.936, 9.624, 8.367], [5.341, 8.984, 8.104], [10.031, 4.957, 6.045], [10.23, 10.664, 12.848], [1.696, 6.51, 6.193], [1.65, 1.606, 10.799], [10.246, 8.055, 12.204], [3.33, 5.274, 13.159], [3.284, 7.019, 8.229], [5.412, 4.876, 8.1], [7.84, 8.164, 13.751], [0.614, 1.833, 9.552], [5.27, 6.598, 12.282], [1.871, 3.975, 6.784], [4.592, 0.087, 10.327], [6.883, 3.196, 5.82], [4.359, 5.328, 11.902], [4.686, 1.717, 10.695], [3.531, 8.483, 6.093], [3.15, 2.24, 10.571], [0.426, 2.668, 5.059], [2.628, 8.854, 14.681], [5.512, 3.273, 8.214], [0.095, 1.511, 8.047], [1.456, 7.077, 10.234], [6.282, 8.254, 14.042], [3.607, 5.611, 10.478], [10.296, 5.404, 12.456], [6.562, 4.777, 5.69], [7.981, 9.291, 12.515], [10.281, 8.03, 17.236], [9.278, 9.486, 8.799], [9.449, 0.382, 7.949], [4.343, 6.039, 6.014], [8.344, 2.953, 5.212], [9.542, 9.567, 11.982], [5.577, 2.529, 9.626], [3.641, 8.301, 10.484], [0.892, 5.282, 6.885], [4.426, 1.811, 5.972], [4.299, 2.592, 7.396], [5.72, 2.302, 5.124], [7.222, 2.223, 23.394], [0.359, 3.543, 19.539], [1.97, 1.08, 23.813], [8.858, 5.936, 18.232], [3.722, 2.23, 23.393], [5.659, 9.922, 19.989], [9.112, 0.894, 18.4], [1.967, 6.333, 23.821], [0.219, 3.483, 21.815], [8.97, 8.773, 23.763], [4.851, 7.562, 19.394], [1.034, 8.262, 14.994], [3.85, 2.946, 19.702], [5.474, 1.079, 23.817], [10.178, 3.008, 14.564], [3.437, 5.846, 17.999], [7.445, 2.06, 18.021], [7.469, 3.236, 19.711], [7.443, 9.999, 18.033], [0.217, 6.008, 22.006], [3.717, 7.483, 23.391], [0.228, 8.852, 19.622], [8.97, 10.141, 22.284], [3.359, 6.282, 19.892], [7.286, 8.614, 19.496], [5.074, 4.896, 20.113], [5.542, 5.647, 17.997], [7.076, 7.115, 18.088], [8.967, 6.331, 23.824], [0.219, 2.226, 23.394], [5.471, 10.144, 22.288], [5.748, 2.175, 19.961], [5.469, 6.335, 23.82], [1.905, 9.978, 20.29], [3.454, 7.84, 15.679], [3.836, 0.864, 18.968], [7.222, 0.758, 21.996], [5.469, 3.522, 23.768], [8.97, 3.518, 23.776], [1.969, 10.147, 22.285], [1.966, 8.774, 23.757], [0.219, 8.734, 21.804], [7.22, 7.48, 23.393], [0.219, 0.761, 21.998], [8.969, 4.89, 22.302], [7.229, 3.481, 21.815], [5.466, 8.776, 23.763], [1.843, 7.509, 19.51], [3.72, 8.735, 21.805], [5.504, 3.202, 14.222], [0.18, 4.057, 16.266], [2.12, 4.673, 20.251], [9.124, 7.52, 19.579], [5.834, 0.876, 18.245], [4.569, 3.542, 17.968], [7.224, 8.73, 21.807], [3.718, 6.008, 22.008], [1.449, 5.491, 15.496], [3.723, 0.761, 22.001], [5.47, 4.896, 22.298], [1.971, 3.521, 23.768], [4.888, 1.159, 16.577], [1.94, 2.393, 19.167], [9.197, 2.166, 19.956], [0.218, 7.482, 23.39], [9.036, 4.737, 20.079], [3.637, 9.35, 19.508], [8.968, 1.075, 23.814], [8.935, 9.981, 20.104], [7.221, 6.007, 22.007], [1.967, 4.894, 22.297], [3.721, 3.483, 21.811], [1.882, 7.053, 17.139], [1.513, 6.388, 13.586], [2.791, 9.236, 17.75], [2.153, 0.861, 17.534], [5.321, 5.344, 16.074], [5.282, 4.042, 11.74], [4.838, 6.644, 14.527], [2.079, 2.458, 15.933], [0.413, 5.106, 18.182], [9.667, 3.308, 12.635], [8.099, 6.786, 12.84], [5.704, 8.562, 11.685], [9.135, 5.249, 16.352], [0.899, 1.186, 14.414], [2.974, 8.16, 13.249], [7.254, 4.635, 18.315], [2.582, 10.422, 14.864], [4.266, 3.031, 15.913], [0.335, 10.419, 18.368], [-0.259, 2.58, 17.678]]}, "run_times": ["melt and quench of 2 cells with the learned potential PET-MAD, 64 runs (164 atoms): 2,047 to 5,212 s each on 4 vCPUs (AMD EPYC, Intel Xeon).", "r²SCAN relaxation, 128 runs (164 atoms): 135 to 1,045 s each on 16 vCPUs (AMD EPYC, Intel Xeon).", "HSE06 single point, 4 runs (164 atoms): 810 to 1,024 s each on 16 vCPUs (Intel Xeon)."]}